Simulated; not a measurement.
{"reaction": "[TaO(OH)₃(H₂O)₂] + C₆H₅NO₂ ⇌ [TaO(C₆H₄NO₂)(OH)₂(H₂O)] + 2 H₂O", "what": "Exchange of hydroxide, oxide or water for C₆H₅NO₂, to give Ta(V) with 1 × picolinate, at a net charge of 0", "ligand": {"name": "picolinate", "as_a_neutral_molecule": "C₆H₅NO₂", "SMILES_without_its_movable_protons,_and_with_its_donors_numbered": "[n:1]1ccccc1C([O-:2])=[O:3]"}, "about": "An equilibrium in water at 25 °C and infinite dilution, of the sort that decides what wet etches, cleans and polishes dissolve and keep in solution. A complex here has one central atom, and is given in its lowest form found, with whatever number of bound waters that has. Ions and ligands are crossed to fill series, so many of these species would really precipitate, polymerise or react further, or form too slowly to be seen, and none of that is considered.", "series": ["Exchange of hydroxide, oxide or water for C₆H₅NO₂, to give M(V) with 1 × picolinate, at a net charge of 0", "Exchange of hydroxide, oxide or water for L, with a charge of 0, to give Ta(V) with 1 × L, at a net charge of 0", "Exchange of hydroxide, oxide or water for C₆H₅NO₂, to give Ta(V) with n × picolinate, at a net charge of 0", "Exchange of hydroxide, oxide or water for C₆H₅NO₂, to give Ta(V) with 1 × picolinate, at a net charge of q"], "method": {"solvent": "There are two models of the water, both inside a continuum. The fuller one gives each solute 12 explicit outer waters, beyond any that are bound to its centre. The other has no outer waters. The continuum has no hydrogen bonds, and hydrates small or highly charged ions too weakly, so without outer waters a reaction that neutralises charge is often too favourable by many powers of ten.", "structures": "The learned potential OrbMol-v2, with a cheap continuum and corrections from DFT, searched the number of bound waters, the donors, the protons' places, the shape and the conformation. The lowest forms were then relaxed in B3LYP-D4 by PySCF, in C-PCM water with SMD's radii, with def2-SVP on H to F, def2-TZVP on heavier atoms (less the main groups' f functions), and diffuse functions on N, chalcogens and halogens. They were ranked by their free energy in ωB97M-V, the main method, less 8 kJ/mol for each bound water, which is our estimate of its gain from outer waters. The lowest was given outer waters, as were any close second and any likely form with one or two more bound waters, which may last only among outer ones. The lowest of those was then taken, by that method and the potential's vibrations, or by DFT's own where those were in doubt. It's used in every method. The model with no outer waters uses the form from which that cluster was begun, which needn't be its own lowest. Except under its clusters, a species is described below as it is with no outer waters.", "outer_waters": "The learned potential searched about 250 arrangements of the outer waters on that form, and B3LYP-D4 relaxed the whole of the likeliest cluster in which the solute keeps its protons and ligands. Its vibrations are from one-sided differences of DFT's forces, less the potential's estimate of their anharmonic error. A solute X has the chemical potential of X(H₂O)₁₂, less that of (H₂O)₁₂ at a twelfth of the liquid's concentration. One minimum so stands for the liquid's many arrangements. Bound waters may come off as it relaxes, which leaves more than 12 outer ones, and those further ones are subtracted at water's own chemical potential. The solute's conformation isn't searched again among the waters, so it may keep an inner hydrogen bond that they would really open. A free ligand, or an ion with only water's ligands, usually has the mean of two or three independent searches. Any CCSD(T) value with outer waters is ωB97M-V's, plus what CCSD(T) changes in the reaction without them, in which each proton is for this counted as H₃O⁺ less H₂O. There is none if a species has another form among the waters.", "free_energies": "All methods share the terms for nuclear motion: a rigid rotor with B3LYP-D4's unscaled harmonic vibrations, from differences of its forces, with Grimme's free-rotor entropy for modes under about 100 cm⁻¹. Small imaginary wavenumbers, which waters' nearly free turns often give, count as real. The terms include the spin's multiplicity and the symmetry number, which for a complex and its clusters is that of its donors on the nearest ideal polyhedron, halved if it's chiral and its ligand isn't. A linear complex has the whole molecule's, if that is larger. Other forms, conformers and orbital degeneracy aren't counted. Solutes are at 1 mol/L, and water is the pure liquid.", "stand_ins": "So it searched again, with a closed-shell element standing in for the centre, for the outer waters of [TaO(OH)₃(H₂O)₂], and for the outer waters of [TaO(C₆H₄NO₂)(OH)₂(H₂O)]. DFT relaxed both results with the real element, and the second was taken if it was clearly lower or a new form.", "energies": "Final energies are single points by PySCF, in the def2-TZVPD basis with density fitting, in SMD's continuum of water at 25 °C, with SMD18's radii for Br and I and at least 2 Å for each metal. Elements past Kr have def2's scalar-relativistic core potentials, and there is no other relativity, no spin–orbit coupling and no counterpoise correction. The second continuum is C-PCM, with 1.2 times the van der Waals radii (1.32 Å for H, and at least 2.4 Å for metals) and no surface tensions. The values in a vacuum are on the same structures. There most ions with two or more negative charges don't bind their last electrons, which only the basis holds in. CCSD(T) is a composite estimate of its basis limit in a vacuum, with ωB97M-V's solvation energy added: Hartree–Fock in quadruple zeta, MP2's correlation extrapolated from triple and quadruple zeta (both by PySCF), and Psi4's DLPNO-CCSD(T) less its local MP2 in triple zeta, with its normal cut-offs, but for a tight one on pairs and looser ones on triples. The bases are jun-cc-pV(n+d)Z for H, B to F and Al to Cl, cc-pwCVnZ for the d block, and aug-cc-pwCVnZ less its highest diffuse shell for the heavier p block, with core potentials from Cu on. The d block's outer cores and the heavier p block's d shells are correlated, and other cores are frozen. On 14 small reactions of ours, the local approximation was 0.014 eV (0.6% of their mean size) from canonical CCSD(T) on average, and at most 0.04 eV (3%), and bound every complex a little too weakly. The local approximation can err more for a metal's oxo ions than for other species. On seven such reactions it was within 0.04 eV of canonical CCSD(T) for four, and off by 1.0, 2.2 and 2.3 powers of ten for the rest, the last being for HMnO₄'s pKa with no outer waters, which it puts at −2.0 against the canonical −4.3 (about 50% off).", "water": "With outer waters, a water molecule's chemical potential is the step from (H₂O)₁₂ to (H₂O)₁₃, by the means of about 16 searches of each. Without them, it's that of one molecule in the continuum, at 55.34 mol/L.", "properties": "Charges, spins and Wiberg's bond orders are of ωB97M-V's orbitals in SMD, in intrinsic atomic orbitals that are built on the free atoms' Hartree–Fock orbitals. The frontier levels are that calculation's too, where the lowest empty one is often a diffuse state, and the dipole is about the centre of mass.", "tests": "Of 464 species that were searched again with twice the starts, 13 came out over 14 kJ/mol lower with outer waters, which is 2.5 powers of ten in a constant, and 13 as much higher. The largest fall was 25 kJ/mol. Of 925 searches of outer waters on ions that had several, 1 ended over 25 kJ/mol above their middle one, or the lower of two. Such a stray is left out, but wouldn't be noticed in a complex with a ligand, which nearly always has only one. In 189 reactions with no outer waters, ωB97M-V/def2-QZVPPD was 2.9 kJ/mol from the main method on average (4.2% of their free energies' mean size). In 189 reactions with no outer waters, ωB97M-V by Psi4 was 0.9 kJ/mol from the main method on average (1.3% of their free energies' mean size).", "runs": "The runs below include those on rival forms, whose warnings needn't apply to the forms that are used."}, "results": [{"model": "with 12 outer waters", "equation": "[TaO(OH)₃(H₂O)₂] + C₆H₅NO₂ ⇌ [TaO(C₆H₄NO₂)(OH)₂(H₂O)] + 2 H₂O", "known_error": "We found too few measured constants of this sort to check it. As a rough guide, this is the check of our binding constants. Against 553 binding constants that were measured, or follow from measured constants, ωB97M-V's values with 12 outer waters were 2.5 powers of ten off on average (50% of their mean size), with a mean error of +1.8.", "scatter": "Independent searches of one solute's outer waters scatter by about 6 kJ/mol, which here is a standard deviation of about 1.4 in the value.", "log₁₀ K of exchange": {"ωB97M-V": 5.9, "PBE0-D3(BJ)": 6.6, "r²SCAN-D4": 4.3, "CCSD(T)": 7.2}, "agreement": "The 4 methods agree in sign, and span 2.9, or 49% of ωB97M-V's value. They share the structures and the model of the water, whose errors aren't in that spread."}, {"model": "with no outer waters", "equation": "[TaO(OH)₃(H₂O)₂] + C₆H₅NO₂ ⇌ [TaO(C₆H₄NO₂)(OH)₂(H₂O)] + 2 H₂O", "known_error": "We found too few measured constants of this sort to check it. As a rough guide, this is the check of our binding constants. Against 553 binding constants that were measured, or follow from measured constants, ωB97M-V's values with no outer waters were 9.3 powers of ten off on average (185% of their mean size), with a mean error of +9.3.", "log₁₀ K of exchange": {"ωB97M-V": 8.1, "PBE0-D3(BJ)": 8.2, "r²SCAN-D4": 6.8, "LC-ωPBE-D3(BJ)": 8.6, "CCSD(T)": 9.4}, "agreement": "The 5 methods agree in sign, and span 2.6, or 32% of ωB97M-V's value. They share the structures and the model of the water, whose errors aren't in that spread.", "in_another_continuum": {"ωB97M-V in C-PCM": 10.8}}], "free_energy's_parts_kJ_per_mol": {"ωB97M-V energy in a vacuum": -169.5, "ωB97M-V SMD solvation": 132.8, "B3LYP-D4 nuclear motion, with spin and symmetry": -9.8, "total with no outer waters": -46.5, "ωB97M-V change to the model with outer waters": 12.6, "total with 12 outer waters": -33.8}, "species": [{"species": "[TaO(OH)₃(H₂O)₂]", "spin": "singlet", "coordination_number": 6, "shape": "distorted octahedral", "opposite_each_other": ["H₂O and O", "H₂O and OH", "OH and OH"], "bonds_to_the_centre": [{"donor": "O", "B3LYP-D4_lengths_Å": [1.771], "ωB97M-V_bond_orders": [1.7]}, {"donor": "OH", "B3LYP-D4_lengths_Å": [1.96, 1.98, 1.981], "ωB97M-V_bond_orders": [0.83, 0.78, 0.77]}, {"donor": "H₂O", "B3LYP-D4_lengths_Å": [2.268, 2.445], "ωB97M-V_bond_orders": [0.3, 0.19]}], "ωB97M-V_charges_e": {"Ta": 1.89, "OH, on average": -0.46, "H₂O, on average": 0.16, "O": -0.81}, "most_positive_proton": {"on": "O", "ωB97M-V_charge_e": 0.441, "B3LYP-D4_bond_length_Å": 0.971}, "ωB97M-V_levels_eV": {"highest filled": -10.552, "lowest empty": 0.612}, "ωB97M-V_dipole_D": 18.75, "ωB97M-V_SMD_solvation_energy_kJ_per_mol": -246.6, "CCSD_T1_diagnostic": 0.0189, "B3LYP-D4_zero_point_energy_kJ_per_mol": 237.2, "symmetry_number": 1, "searched": {"relaxations by the learned potential": 264, "constitutions ranked by DFT": 14, "forms that DFT began to relax": 7}, "other_forms": [{"form": "[Ta(OH)₅(H₂O)]", "spin": "singlet", "shape": "octahedral", "donors": {"OH": 5, "H₂O": 1}, "free_energy_above_it_with_no_outer_waters_kJ_per_mol": {"ωB97M-V": -6.3, "PBE0-D3(BJ)": -4.6, "r²SCAN-D4": -7.1, "LC-ωPBE-D3(BJ)": -8.1}}, {"form": "[Ta(OH)₅]", "spin": "singlet", "shape": "trigonal bipyramidal", "donors": {"OH": 5}, "free_energy_above_it_with_no_outer_waters_kJ_per_mol": {"ωB97M-V": 4.1, "PBE0-D3(BJ)": -0.4, "r²SCAN-D4": 3.8, "LC-ωPBE-D3(BJ)": -0.5}}], "forms_compared_with_outer_waters": {"about": "Each is from its own search, and as DFT left it. Their free energies are by ωB97M-V and the learned potential's vibrations, and are unsure by about 10 kJ/mol. ", "forms": [{"form": "[TaO(OH)₃(H₂O)₂]", "spin": "singlet", "shape": "octahedral", "donors": {"OH": 3, "H₂O": 2, "O": 1}, "free_energy_kJ_per_mol": 0}, {"form": "[Ta(OH)₅(H₂O)]", "spin": "singlet", "shape": "octahedral", "donors": {"OH": 5, "H₂O": 1}, "free_energy_kJ_per_mol": 1}]}, "its_clusters_with_outer_waters": [{"hydrogen_bonds_given_to_the_outer_waters": 6, "hydrogen_bonds_taken_from_them": 4, "ωB97M-V_charge_on_them_e": 0.1, "B3LYP-D4_bonds_to_the_centre_Å": {"O": [1.796], "OH": [1.96, 1.962, 2.007], "H₂O": [2.196, 2.381]}, "ωB97M-V_chemical_potential_less_that_with_no_outer_waters_kJ_per_mol": -24.8}, {"hydrogen_bonds_given_to_the_outer_waters": 7, "hydrogen_bonds_taken_from_them": 6, "ωB97M-V_charge_on_them_e": 0.1, "B3LYP-D4_bonds_to_the_centre_Å": {"O": [1.787], "OH": [1.928, 1.988, 2.009], "H₂O": [2.242, 2.423]}, "ωB97M-V_chemical_potential_less_that_with_no_outer_waters_kJ_per_mol": -14.5}]}, {"species": "C₆H₅NO₂", "spin": "singlet", "the_ligands'_movable_protons_are_on": {"ring N": 1}, "most_positive_proton": {"on": "N", "ωB97M-V_charge_e": 0.381, "B3LYP-D4_bond_length_Å": 1.028}, "ωB97M-V_most_negative_donor's_charge_e": -0.73, "ωB97M-V_levels_eV": {"highest filled": -10.221, "lowest empty": -0.222}, "ωB97M-V_dipole_D": 16.2, "ωB97M-V_SMD_solvation_energy_kJ_per_mol": -129.1, "CCSD_T1_diagnostic": 0.0158, "B3LYP-D4_zero_point_energy_kJ_per_mol": 273.9, "symmetry_number": 1, "searched": {"relaxations by the learned potential": 352, "constitutions ranked by DFT": 4, "forms that DFT began to relax": 4}, "its_clusters_with_outer_waters": [{"hydrogen_bonds_given_to_the_outer_waters": 1, "hydrogen_bonds_taken_from_them": 3, "ωB97M-V_charge_on_them_e": -0.12, "ωB97M-V_chemical_potential_less_that_with_no_outer_waters_kJ_per_mol": 2.3}, {"hydrogen_bonds_given_to_the_outer_waters": 1, "hydrogen_bonds_taken_from_them": 4, "ωB97M-V_charge_on_them_e": -0.17, "ωB97M-V_chemical_potential_less_that_with_no_outer_waters_kJ_per_mol": 5.0}, {"hydrogen_bonds_given_to_the_outer_waters": 1, "hydrogen_bonds_taken_from_them": 3, "ωB97M-V_charge_on_them_e": -0.11, "ωB97M-V_chemical_potential_less_that_with_no_outer_waters_kJ_per_mol": -0.5}]}, {"species": "[TaO(C₆H₄NO₂)(OH)₂(H₂O)]", "spin": "singlet", "coordination_number": 6, "shape": "distorted octahedral", "opposite_each_other": ["H₂O and O", "OH and carboxyl O of C₆H₄NO₂", "OH and ring N of C₆H₄NO₂"], "bonds_to_the_centre": [{"donor": "carboxyl O of C₆H₄NO₂", "B3LYP-D4_lengths_Å": [2.089], "ωB97M-V_bond_orders": [0.5]}, {"donor": "ring N of C₆H₄NO₂", "B3LYP-D4_lengths_Å": [2.311], "ωB97M-V_bond_orders": [0.35]}, {"donor": "O", "B3LYP-D4_lengths_Å": [1.765], "ωB97M-V_bond_orders": [1.74]}, {"donor": "OH", "B3LYP-D4_lengths_Å": [1.946, 1.952], "ωB97M-V_bond_orders": [0.86, 0.86]}, {"donor": "H₂O", "B3LYP-D4_lengths_Å": [2.409], "ωB97M-V_bond_orders": [0.2]}], "ωB97M-V_charges_e": {"Ta": 1.87, "C₆H₄NO₂": -0.4, "OH, on average": -0.42, "O": -0.78, "H₂O": 0.14}, "most_positive_proton": {"on": "O", "ωB97M-V_charge_e": 0.436, "B3LYP-D4_bond_length_Å": 0.971}, "ωB97M-V_levels_eV": {"highest filled": -10.201, "lowest empty": -0.15}, "ωB97M-V_dipole_D": 16.05, "ωB97M-V_SMD_solvation_energy_kJ_per_mol": -181.4, "CCSD_T1_diagnostic": 0.0179, "B3LYP-D4_zero_point_energy_kJ_per_mol": 385.9, "symmetry_number": 0.5, "searched": {"relaxations by the learned potential": 220, "constitutions ranked by DFT": 32, "forms that DFT began to relax": 9}, "other_forms": [{"form": "[Ta(C₆H₄NO₂)(OH)₄]", "spin": "singlet", "shape": "octahedral", "donors": {"ring N of C₆H₄NO₂": 1, "carboxyl O of C₆H₄NO₂": 1, "OH": 4}, "free_energy_above_it_with_no_outer_waters_kJ_per_mol": {"ωB97M-V": -8.6, "PBE0-D3(BJ)": -8.7, "r²SCAN-D4": -10.6, "LC-ωPBE-D3(BJ)": -12.1}}], "B3LYP-D4_harmonic_wavenumbers_cm⁻¹": "48 67 105 115 143 146 164 169 190 198 204 238 243 257 277 296 331 336 345 432 453 459 518 548 569 598 658 677 708 713 722 778 845 867 896 936 1013 1049 1051 1067 1110 1152 1191 1296 1323 1374 1472 1506 1582 1627 1659 1703 3210 3224 3232 3234 3750 3795 3809 3829", "B3LYP-D4_atoms_Å": "Ta 0.000 0.000 0.000; N 1.135 0.209 2.002; C 0.983 -0.595 3.063; C 1.736 -0.422 4.226; C 2.663 0.619 4.285; C 2.816 1.456 3.176; C 2.033 1.214 2.054; C 2.113 2.037 0.796; O 1.307 1.624 -0.139; O 2.870 2.994 0.685; H 0.243 -1.391 2.973; H 1.587 -1.099 5.068; H 3.263 0.778 5.183; H 3.527 2.282 3.172; O -1.292 -1.071 0.985; O 1.021 -1.286 -0.646; O -0.955 0.537 -1.616; O -1.221 1.787 1.058; H -2.185 1.693 1.120; H -1.571 1.286 -1.581; H -1.917 -0.693 1.621; H -1.063 2.681 0.715", "forms_compared_with_outer_waters": {"about": "Each is from its own search, and as DFT left it. Their free energies are by ωB97M-V and the learned potential's vibrations, and are unsure by about 10 kJ/mol. ", "forms": [{"form": "[TaO(C₆H₄NO₂)(OH)₂(H₂O)]", "spin": "singlet", "shape": "octahedral", "donors": {"ring N of C₆H₄NO₂": 1, "carboxyl O of C₆H₄NO₂": 1, "OH": 2, "O": 1, "H₂O": 1}, "free_energy_kJ_per_mol": 0}, {"form": "[Ta(C₆H₄NO₂)(OH)₄]", "spin": "singlet", "shape": "octahedral", "donors": {"ring N of C₆H₄NO₂": 1, "carboxyl O of C₆H₄NO₂": 1, "OH": 4}, "free_energy_kJ_per_mol": 12}]}, "its_clusters_with_outer_waters": [{"hydrogen_bonds_given_to_the_outer_waters": 4, "hydrogen_bonds_taken_from_them": 6, "ωB97M-V_charge_on_them_e": -0.01, "B3LYP-D4_bonds_to_the_centre_Å": {"carboxyl O of C₆H₄NO₂": [2.094], "ring N of C₆H₄NO₂": [2.318], "O": [1.8], "OH": [1.921, 1.941], "H₂O": [2.292]}, "ωB97M-V_chemical_potential_less_that_with_no_outer_waters_kJ_per_mol": -22.8}], "the_first_cluster's_B3LYP-D4_atoms_Å": "Ta 0.000 0.000 0.000; N 1.177 -0.593 1.907; C 0.731 -1.415 2.864; C 1.526 -1.757 3.961; C 2.809 -1.220 4.063; C 3.263 -0.350 3.066; C 2.414 -0.068 2.003; C 2.781 0.847 0.870; O 1.888 0.904 -0.066; O 3.831 1.490 0.855; H -0.280 -1.803 2.746; H 1.132 -2.435 4.719; H 3.450 -1.470 4.910; H 4.255 0.100 3.103; O -1.629 -0.525 0.915; O 0.397 -1.578 -0.768; O -0.578 1.012 -1.527; O -0.277 1.859 1.313; H -1.207 1.980 1.635; H -0.881 1.969 -1.527; H -2.174 0.149 1.393; H 0.051 2.737 0.979; O 0.563 4.206 0.316; H 0.547 4.955 0.929; H 1.506 4.122 0.012; O -4.190 0.247 -1.946; H -3.477 0.178 -2.625; H -4.035 -0.556 -1.394; O 0.168 -4.011 0.581; H 0.744 -3.941 1.357; H 0.252 -3.139 0.136; O -3.852 2.502 -0.493; H -3.995 1.675 -1.035; H -4.674 3.010 -0.567; O -1.461 3.502 -1.507; H -0.871 3.886 -0.825; H -2.321 3.302 -1.070; O -1.459 -2.696 -2.459; H -0.713 -2.383 -1.891; H -1.179 -3.548 -2.825; O -2.867 1.676 1.910; H -3.353 2.025 1.124; H -3.403 1.867 2.714; O -4.357 2.189 4.169; H -4.521 1.389 4.694; H -3.914 2.795 4.783; O 3.132 3.855 -0.532; H 3.736 4.567 -0.273; H 3.484 3.048 -0.093; O -3.430 -2.048 -0.540; H -2.846 -2.418 -1.236; H -2.801 -1.565 0.045; O -1.966 -0.170 -3.600; H -1.400 0.286 -2.934; H -1.832 -1.118 -3.385; O 3.096 -2.331 -0.669; H 2.150 -2.068 -0.720; H 3.069 -3.278 -0.467"}], "run_times": ["a search by a learned potential (OrbMol-v2, with a cheap continuum), with single points by B3LYP-D4 in C-PCM water in PySCF, 3 runs (3 to 14 atoms): 18 to 163 s each on 8 vCPUs (AMD EPYC, Intel Xeon).", "relaxation of the likeliest forms by B3LYP-D4 in C-PCM water, in PySCF, 2 runs (14 to 25 atoms): 387 to 933 s each on 8 vCPUs (AMD EPYC).", "a search by a learned potential (OrbMol-v2, with a cheap continuum), with single points and forces by B3LYP-D4 in C-PCM water in PySCF, 2 runs (14 to 20 atoms): 181 to 185 s each on 8 vCPUs (AMD EPYC).", "relaxation of the likeliest forms by B3LYP-D4 in C-PCM water, in PySCF, 4 runs (3 to 14 atoms): 17 to 112 s each on 4 vCPUs (AMD EPYC, Intel Xeon).", "vibrations by B3LYP-D4 in C-PCM water, in PySCF, 3 runs (3 to 14 atoms): 5 to 304 s each on 4 vCPUs (AMD EPYC, Intel Xeon).", "def2-TZVPD single points in PySCF, in four functionals in SMD water, and in ωB97M-V also in C-PCM and a vacuum, 10 runs (3 to 22 atoms): 11 to 1,127 s each on 4 vCPUs (AMD EPYC, Intel Xeon).", "vibrations by B3LYP-D4 in C-PCM water, in PySCF, 4 runs (14 to 22 atoms): 143 to 803 s each on 16 vCPUs (AMD EPYC, Intel Xeon).", "a search for forms with more bound waters by a learned potential (OrbMol-v2, with a cheap continuum), with single points by B3LYP-D4 in C-PCM water in PySCF, 2 runs (17 to 25 atoms): 41 to 100 s each on 8 vCPUs (AMD EPYC).", "a search of outer waters by a learned potential (OrbMol-v2, with a cheap continuum), 9 runs (50 to 58 atoms): 566 to 1,638 s each on 32 vCPUs (AMD EPYC, Intel Xeon).", "relaxation with outer waters by B3LYP-D4 in C-PCM water, in PySCF, 15 runs (50 to 58 atoms): 409 to 1,817 s each on 16 vCPUs (AMD EPYC, Intel Xeon).", "a search of outer waters by a learned potential (OrbMol-v2, with a cheap continuum), with a closed-shell stand-in for the centre, 6 runs (50 to 58 atoms): 758 to 1,832 s each on 32 vCPUs (AMD EPYC, Intel Xeon).", "def2-TZVPD single points in PySCF, in three functionals in SMD water, 7 runs (50 atoms): 861 to 1,145 s each on 16 vCPUs (AMD EPYC, Intel Xeon).", "vibrations with outer waters by B3LYP-D4 in C-PCM water, in PySCF, 13 runs (50 to 58 atoms): 1,155 to 2,421 s each on 32 vCPUs (AMD EPYC, Intel Xeon).", "a search by a learned potential (OrbMol-v2, with a cheap continuum), with single points and forces by B3LYP-D4 in C-PCM water in PySCF (28 atoms): 861 s on 16 vCPUs (AMD EPYC).", "def2-TZVPD single points in PySCF, in four functionals in SMD water, and in ωB97M-V also in C-PCM and a vacuum (25 atoms): 842 s on 8 vCPUs (Intel Xeon).", "def2-TZVPD single points in PySCF, in three functionals in SMD water, 2 runs (58 atoms): 1,150 to 1,257 s each on 32 vCPUs (AMD EPYC)."]}